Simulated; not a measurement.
{"material": "amorphous SiO₂/largely crystalline HfO₂ with an oxide layer of 50% Lu and 50% Pm", "family": "dipole layers between amorphous silica and largely crystalline hafnia", "design": {"dopant": "Lu", "codopant": "Pm", "share": 50}, "added_cations_1e14_per_cm2": {"Lu": 3.63, "Pm": 3.63}, "method": "Learned potentials made this structure. NEP89 quenched the two films, and PET-MAD relaxed them, and then, with every mass set to 25 u, melted the middle of the stack at 5000 K, held it at 3200 K for 4.5 ps, cooled it to 1400 K in 9 ps and then to 100 K, and relaxed it. r²SCAN in our DFT code at 500 eV (PAW, Γ point, dipole correction) then relaxed it for up to 12 steps, towards 0.12 eV/Å. Atoms tagged 0 stayed where the potentials put them, and those tagged 2 moved as one body. The undoped stacks' and crystalline oxides' values were calculated beforehand in our DFT code, with the same PAW files. A threshold shift is the vacuum step of a blank, which is the same stack with a layer of HfO₂, less this stack's. The learned potential is poor for open 4f shells, so it melted La in place of Pm, and only the DFT relaxation tells the two apart. There Pm is trivalent, with its 4f electrons held in the core, so their levels are left out of the gap.", "check_against_measurements": "This method missed its check: for six elements, differences between mean shifts were 0.32 V off, where 0.25 was allowed and predicting no change gives 0.44. That supports a large change's direction, and not its size. The other quantities are unchecked. No measured shift was compared for Lu. No measured shift was compared for Pm.", "limits": "There is no silicon channel, gate metal or fixed charge, and the layer was put at the interface by hand. The potentials have no explicit long-range electrostatics. PET-MAD's energies favour large dipoles more than r²SCAN's do, so it probably exaggerates differences between layers. The slab's free faces can set its gap. The melt's height is fixed by an assumed volume for each oxide, which the added thickness mostly repeats.", "note": "This is one small glass. Its step scatters from glass to glass by 0.6 to 1.2 V, depending on the layer, so only the mean of many is a prediction. A state's shares are as our DFT code divides it among the atoms, and another division would give other shares.", "caution": "Some of these results are doubtful; see the notes after them.", "zero_of_the_shifts": "The blank only adds HfO₂ to HfO₂, which should shift nothing, yet its vacuum step lies 0.26 ± 0.05 V from that of the stack with no layer, for an unknown cause. So the zero of these shifts is unsure by about that much, and those from the blank were mostly more negative than the measured ones.", "threshold_shift_of_all_cells_V": {"mean": -0.48, "standard_error": 0.073, "cells": 127, "mean_from_the_stack_with_no_layer": -0.215}, "r2SCAN": {"vacuum_step_hafnia_less_silica_eV": -1.325, "slab_gap_eV": 4.022, "highest_filled_state_shares": {"Si": 0.01, "O": 0.93, "Hf": 0.04, "Pm": 0.0, "Lu": 0.03}, "lowest_empty_state_shares": {"Si": 0.0, "O": 0.4, "Hf": 0.6, "Pm": 0.0, "Lu": 0.0}, "threshold_shift_V": -0.757, "largest_force_left_eV_per_angstrom": 0.065, "dopants": {"Lu": {"effective_coordination_number": 4.8, "oxygen_bond_angstrom": 2.2, "share_of_its_oxygens_on_Si": 0.61, "share_of_its_oxygens_on_Hf": 0.33}, "Pm": {"effective_coordination_number": 5.5, "oxygen_bond_angstrom": 2.388, "share_of_its_oxygens_on_Si": 0.43, "share_of_its_oxygens_on_Hf": 0.62}}, "Si_O_Si_bridges": 39, "oxygens_on_one_Si": 18, "O_O_bonds": 0}, "structure_from_the_learned_potentials": {"cell_angstrom": [10.5, 10.5, 29.0], "elements": "Si Si Si O O Si O Si O O O O O Si O Si O Si O O O Si O O Si O O O O O Si Si Si O Si Si O Si O O O O Si O Si O O O O O Si Si O O O Si Si O O O Si O O Si O O O O O O O O Hf O O O Hf O O O O O O O O O O O Hf Hf O O O O Hf O Hf Hf Hf Hf Hf O O O O Hf O Hf O Hf Hf O O O O Hf O O Hf O Hf Hf Hf O O Hf Hf O Hf Hf O O O O Hf O O O O O O O O O Pm Pm O Lu Pm O O O O Lu Lu Lu O O Pm O O O O O", "tags": "10000010011110101010001000001111110011000001101000111111111011110110100012221221221222211111122111212121121212221121112221122111221221211122122111111111111111111111", "positions_angstrom": [[0.497, 3.03, 16.505], [4.351, 6.326, 8.702], [2.448, 8.462, 7.853], [2.838, 4.144, 6.013], [7.627, 9.33, 5.155], [5.653, 1.527, 7.602], [4.949, 0.971, 8.961], [7.677, 0.293, 5.849], [6.146, 0.677, 6.283], [9.302, 9.061, 13.848], [5.692, 5.111, 11.433], [3.745, 6.618, 10.195], [6.331, 6.457, 13.912], [7.079, 5.138, 5.955], [6.657, 0.546, 11.344], [1.261, 4.443, 6.263], [9.692, 4.769, 9.653], [0.442, 7.311, 6.204], [4.7, 9.455, 10.528], [1.574, 8.473, 6.469], [0.241, 3.421, 5.461], [9.214, 2.897, 5.778], [6.781, 8.284, 11.515], [8.537, 1.519, 5.119], [8.112, 7.9, 5.785], [5.745, 7.101, 8.543], [7.882, 7.853, 7.406], [10.353, 6.924, 7.654], [0.858, 2.179, 11.685], [10.392, 9.83, 17.857], [2.192, 7.287, 10.426], [8.208, 7.503, 11.204], [2.438, 5.024, 13.446], [1.23, 6.116, 9.911], [7.291, 6.694, 8.395], [4.309, 4.074, 6.691], [8.438, 6.299, 12.244], [5.844, 9.657, 11.664], [3.362, 9.729, 8.201], [4.557, 2.524, 7.004], [8.149, 4.062, 5.394], [8.451, 0.153, 7.267], [8.473, 1.536, 8.136], [9.435, 8.555, 11.292], [3.833, 10.466, 9.569], [7.405, 5.312, 7.547], [1.748, 8.432, 9.348], [3.285, 7.091, 7.767], [7.002, 2.208, 8.205], [9.685, 7.836, 5.351], [7.825, 5.848, 13.724], [8.182, 1.249, 11.101], [8.079, 6.855, 9.762], [0.221, 2.147, 17.898], [9.015, 0.488, 12.238], [9.475, 8.005, 15.083], [1.845, 0.955, 11.936], [8.844, 1.035, 9.636], [0.918, 10.051, 12.387], [4.376, 4.826, 8.126], [9.847, 9.645, 12.431], [1.356, 5.04, 12.273], [2.893, 0.849, 13.191], [0.214, 5.601, 8.742], [0.984, 4.418, 7.882], [2.704, 0.638, 10.52], [2.451, 7.868, 11.898], [9.368, 2.627, 7.376], [5.156, 9.395, 13.108], [7.318, 6.586, 5.221], [1.026, 5.926, 5.625], [5.529, 4.662, 5.766], [4.363, 1.032, 18.152], [3.777, 6.362, 22.059], [6.264, 1.115, 23.818], [3.777, 9.861, 22.06], [9.072, 0.966, 17.981], [6.306, 6.362, 21.861], [1.059, 6.358, 21.882], [3.834, 4.147, 16.377], [6.263, 4.613, 23.815], [3.465, 1.108, 23.879], [5.075, 8.125, 20.12], [8.704, 8.109, 23.881], [1.019, 4.608, 23.838], [6.264, 8.118, 23.811], [9.033, 2.855, 22.067], [6.157, 2.127, 14.312], [6.47, 9.633, 19.772], [4.008, 8.116, 17.955], [2.458, 7.641, 19.272], [2.347, 4.763, 19.612], [7.791, 1.2, 16.461], [6.306, 9.868, 21.857], [2.316, 6.359, 23.462], [2.874, 2.305, 18.854], [3.859, 4.226, 18.371], [6.641, 3.079, 19.798], [10.151, 1.106, 22.361], [7.545, 3.138, 15.423], [7.557, 9.86, 23.446], [2.864, 6.852, 16.737], [1.06, 9.86, 21.881], [1.106, 4.321, 17.336], [5.411, 2.859, 18.216], [2.315, 2.857, 23.461], [10.491, 6.697, 17.95], [10.148, 4.606, 22.364], [8.295, 10.004, 19.154], [7.557, 6.359, 23.448], [2.316, 9.859, 23.462], [9.033, 9.857, 22.065], [5.65, 9.8, 17.965], [3.108, 9.938, 18.06], [6.308, 2.858, 21.859], [0.996, 3.028, 19.651], [8.169, 2.097, 19.256], [10.304, 8.036, 20.182], [7.556, 2.856, 23.448], [3.464, 8.109, 23.878], [4.895, 4.611, 22.342], [1.167, 6.111, 16.315], [6.239, 6.231, 19.722], [1.061, 2.853, 21.879], [3.779, 2.86, 22.063], [9.214, 8.262, 18.33], [1.025, 6.32, 19.748], [1.5, 2.183, 15.61], [4.894, 8.113, 22.34], [4.896, 1.111, 22.341], [7.532, 4.807, 19.548], [1.02, 8.11, 23.839], [8.703, 4.606, 23.879], [4.458, 0.956, 16.16], [10.149, 8.109, 22.364], [10.372, 4.597, 20.238], [5.356, 0.938, 20.084], [5.009, 4.552, 20.225], [1.02, 1.11, 23.838], [8.706, 1.105, 23.88], [7.434, 7.719, 19.134], [9.034, 6.358, 22.069], [3.463, 4.61, 23.876], [6.621, 4.654, 16.085], [2.77, 8.914, 13.919], [1.423, 9.895, 19.583], [4.97, 6.145, 18.095], [4.942, 6.779, 12.199], [6.239, 10.117, 15.505], [8.567, 8.496, 16.331], [9.531, 3.301, 15.895], [7.917, 4.238, 13.669], [1.533, 4.937, 14.789], [10.189, 3.96, 11.518], [3.436, 2.443, 14.977], [4.95, 5.948, 15.708], [0.587, 7.848, 15.264], [3.477, 6.355, 13.767], [5.81, 3.144, 12.237], [8.109, 2.799, 11.421], [0.13, 1.262, 20.257], [3.573, 3.833, 13.327], [8.928, 6.504, 14.737], [4.776, 8.25, 15.957]]}, "structure_after_r2SCAN": {"cell_angstrom": [10.5, 10.5, 29.0], "elements": "Si Si Si O O Si O Si O O O O O Si O Si O Si O O O Si O O Si O O O O O Si Si Si O Si Si O Si O O O O Si O Si O O O O O Si Si O O O Si Si O O O Si O O Si O O O O O O O O Hf O O O Hf O O O O O O O O O O O Hf Hf O O O O Hf O Hf Hf Hf Hf Hf O O O O Hf O Hf O Hf Hf O O O O Hf O O Hf O Hf Hf Hf O O Hf Hf O Hf Hf O O O O Hf O O O O O O O O O Pm Pm O Lu Pm O O O O Lu Lu Lu O O Pm O O O O O", "tags": "10000010011110101010001000001111110011000001101000111111111011110110100012221221221222211111122111212121121212221121112221122111221221211122122111111111111111111111", "positions_angstrom": [[0.396, 2.884, 16.23], [4.351, 6.326, 8.702], [2.448, 8.462, 7.853], [2.838, 4.144, 6.013], [7.627, 9.33, 5.155], [5.653, 1.527, 7.602], [4.962, 0.953, 8.952], [7.677, 0.293, 5.849], [6.146, 0.677, 6.283], [9.236, 8.95, 13.681], [5.794, 5.273, 11.389], [3.724, 6.602, 10.184], [6.364, 6.595, 13.928], [7.079, 5.138, 5.955], [6.659, 0.646, 11.3], [1.261, 4.443, 6.263], [9.68, 4.74, 9.607], [0.442, 7.311, 6.204], [4.76, 9.443, 10.527], [1.574, 8.473, 6.469], [0.241, 3.421, 5.461], [9.214, 2.897, 5.778], [6.88, 8.382, 11.46], [8.537, 1.519, 5.119], [8.112, 7.9, 5.785], [5.745, 7.101, 8.543], [7.882, 7.853, 7.406], [10.353, 6.924, 7.654], [0.927, 2.092, 11.68], [10.276, 9.686, 17.663], [2.179, 7.283, 10.434], [8.252, 7.514, 11.159], [2.569, 4.956, 13.261], [1.183, 6.156, 9.884], [7.291, 6.694, 8.395], [4.309, 4.074, 6.691], [8.448, 6.349, 12.242], [5.912, 9.724, 11.644], [3.362, 9.729, 8.201], [4.557, 2.524, 7.004], [8.149, 4.062, 5.394], [8.451, 0.153, 7.267], [8.473, 1.536, 8.136], [9.517, 8.524, 11.153], [3.864, 10.435, 9.565], [7.405, 5.312, 7.547], [1.762, 8.438, 9.352], [3.285, 7.091, 7.767], [7.002, 2.208, 8.205], [9.685, 7.836, 5.351], [7.796, 5.875, 13.686], [8.214, 1.27, 11.09], [8.092, 6.817, 9.747], [0.082, 2.015, 17.62], [9.025, 0.436, 12.181], [9.461, 7.959, 14.94], [1.875, 0.836, 11.922], [8.874, 1.056, 9.627], [0.924, 9.981, 12.357], [4.376, 4.826, 8.126], [9.862, 9.59, 12.329], [1.565, 4.969, 12.03], [2.906, 0.7, 13.18], [0.198, 5.604, 8.725], [0.984, 4.418, 7.882], [2.727, 0.574, 10.511], [2.471, 7.854, 11.9], [9.368, 2.627, 7.376], [5.274, 9.458, 13.102], [7.318, 6.586, 5.221], [1.026, 5.926, 5.625], [5.529, 4.662, 5.766], [4.202, 0.921, 17.979], [3.638, 6.229, 21.806], [6.126, 0.983, 23.565], [3.639, 9.728, 21.808], [8.954, 0.823, 17.791], [6.168, 6.229, 21.608], [0.921, 6.225, 21.629], [3.764, 4.078, 16.145], [6.125, 4.48, 23.562], [3.326, 0.975, 23.626], [4.928, 7.998, 19.887], [8.566, 7.977, 23.628], [0.88, 4.476, 23.585], [6.126, 7.986, 23.558], [8.895, 2.722, 21.814], [6.046, 2.094, 14.205], [6.324, 9.496, 19.519], [3.787, 8.016, 17.777], [2.286, 7.558, 19.102], [2.197, 4.668, 19.338], [7.653, 1.094, 16.299], [6.168, 9.736, 21.604], [2.177, 6.226, 23.209], [2.738, 2.243, 18.605], [3.728, 4.123, 18.126], [6.504, 2.957, 19.551], [10.013, 0.974, 22.108], [7.422, 3.061, 15.334], [7.418, 9.727, 23.193], [2.685, 6.665, 16.622], [0.922, 9.727, 21.628], [0.955, 4.188, 17.07], [5.277, 2.735, 17.982], [2.177, 2.725, 23.208], [10.352, 6.572, 17.706], [10.01, 4.474, 22.111], [8.158, 9.87, 18.946], [7.418, 6.227, 23.195], [2.177, 9.726, 23.209], [8.895, 9.725, 21.812], [5.496, 9.668, 17.723], [2.944, 9.858, 17.992], [6.17, 2.725, 21.606], [0.857, 2.897, 19.37], [8.043, 1.987, 19.034], [10.155, 7.916, 19.946], [7.418, 2.723, 23.195], [3.326, 7.976, 23.625], [4.757, 4.479, 22.089], [1.016, 5.965, 16.053], [6.108, 6.113, 19.48], [0.922, 2.72, 21.626], [3.641, 2.728, 21.81], [9.075, 8.125, 18.116], [0.869, 6.184, 19.5], [1.472, 2.087, 15.381], [4.756, 7.98, 22.087], [4.758, 0.978, 22.088], [7.387, 4.685, 19.309], [0.881, 7.978, 23.586], [8.564, 4.473, 23.626], [4.317, 0.844, 15.998], [10.011, 7.976, 22.111], [10.236, 4.46, 19.984], [5.226, 0.819, 19.855], [4.862, 4.443, 19.965], [0.882, 0.978, 23.586], [8.568, 0.973, 23.627], [7.294, 7.601, 18.91], [8.896, 6.226, 21.816], [3.324, 4.478, 23.624], [6.548, 4.595, 16.023], [2.734, 8.817, 13.958], [1.207, 9.709, 19.371], [4.852, 6.102, 17.854], [4.983, 6.907, 12.127], [6.057, 10.107, 15.359], [8.478, 8.442, 16.133], [9.46, 3.167, 15.555], [7.702, 4.265, 13.606], [1.557, 4.853, 14.53], [10.338, 3.897, 11.417], [3.437, 2.337, 14.748], [4.879, 5.884, 15.565], [0.587, 7.852, 15.107], [3.555, 6.277, 13.655], [5.984, 3.296, 12.189], [8.198, 2.815, 11.439], [0.007, 1.117, 19.978], [3.71, 3.77, 13.148], [9.004, 6.391, 14.691], [4.382, 8.297, 15.694]]}, "notes_on_the_results": {"known_limit": "Where our DFT code holds a lanthanide's 4f shell in the core, it uses pslibrary's PAW files with an added f projector. That projector was set by agreement with VASP, so a repeat in VASP isn't wholly independent. "}, "run_times": ["melt and quench of 2 cells with the learned potential PET-MAD, 64 runs (164 atoms): 2,799 to 5,466 s each on 4 vCPUs (AMD EPYC, Intel Xeon).", "r²SCAN relaxation in our DFT code, 128 runs (164 atoms): 192 to 1,588 s each on 16 vCPUs (AMD EPYC, Intel Xeon).", "HSE06 single point in our DFT code, 4 runs (164 atoms): 889 to 1,066 s each on 16 vCPUs (Intel Xeon)."]}